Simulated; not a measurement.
{"title": "Dissociative adsorption, on bare InAs(110): Si₂Cl₆ dissociates at its bond to SiCl₃", "sort": "dissociative adsorption", "process": "Steps of this sort occur in chemical vapour and atomic layer deposition. These molecules and this surface are one of many combinations that were calculated for comparison, and need not be a working process.", "equation": "Si₂Cl₆ → SiCl₃* + SiCl₃*", "notation": "A star marks what is bound to the surface. SiCl₃ is trichlorosilyl.", "surface": "bare InAs(110)", "molecules": ["Si₂Cl₆, hexachlorodisilane (HCDS)"], "series": [{"series": "on several surfaces: Si₂Cl₆ dissociates at its bond to SiCl₃", "what_changes": "the surface", "here": "bare InAs(110)"}], "method": {"slab": "The slab was cut from the bulk crystal, with 5 atomic layers and a bare, relaxed back. The lowest 2 are held. The cell has r²SCAN+rVV10's own lattice constants. For this record DFT relaxed all but the 24 held atoms of the slab's 60 (In₃₀As₃₀), in a periodic cell of 12.90 by 12.16 Å at 90° (1.57 nm²) that is 27.5 Å high.", "dft": "Plane-wave PAW DFT in our DFT code, with a cutoff of 510 eV (around which the plane waves fade out), a 2×2 mesh of k-points shifted from Γ by 0.5 and 0.5 of a step, Gaussian smearing of 0.01 eV and a dipole correction. Each gas is one molecule in a box, at the same cutoff. Structures were converged on r²SCAN+rVV10's own forces, to 0.03 eV/Å unless a doubt says otherwise, by our optimiser, in which a learned potential only chooses the next point. Each energy is then a single point with a search for lower electronic states, magnetic ones included. The values in HSE06-D3(BJ), rev-vdW-DF2, RPBE and ωB97M-V are such single points on r²SCAN+rVV10's structures, and not those methods' own minima or saddles. RPBE has no dispersion term, so can put a state that dispersion binds, as it does a large adsorbed molecule, far too high.", "search": "Paths were searched with the potential PET-MAD (PET-MAD-S 1.6, learned from r²SCAN without spin), with D3(BJ) added. From 2 choices of reacting atoms it relaxed 317 poses with the bonds half made, tried to climb from 36 of them to saddles, and drove the bonds from 78 other starts, and found 2 paths, repeats included. The choices were of these sorts: with the molecule's Si brought to an As atom bonded to three In, and its Si to an In atom bonded to three As, across the bond between those; with the molecule's Si brought to an As atom bonded to four In, and its Si to an In atom bonded to three As, across the bond between those. A second learned potential made 128 further searches for saddles and relaxed 200 poses of the adsorbed gas. 2 of the lowest paths were then tried in DFT. A path, or another reaction altogether, may exist.", "zero_point_terms": "They are harmonic, from the vibrations of 14 atoms at and around the reacting bonds, with all the others held. Each is for r²SCAN+rVV10's own states, and needn't suit a method whose value is between others.", "warnings": "The optimiser's points go through the program's interface for dynamics, which can warn of a trajectory's energy whenever the search jumps to an unrelated structure. A real change of electronic state at a given structure shows against its single point, and is then listed as a doubt."}, "known_errors": ["This sort of step missed our check against measurements. Against 2 measured activation energies of water's and methanol's sticking on Si(001), with zero-point terms added, r²SCAN+rVV10 was off by 0.45 eV on average (123% of their mean size), and too low in each. On the same structures the error was 0.27 eV (74%) in HSE06-D3(BJ), 0.33 eV (92%) in rev-vdW-DF2, 0.15 eV (40%) in RPBE. An apparent activation energy of sticking is only a rough measure of the saddle's energy from the gas. No precursor was checked.", "In 97 random steps of this kind, searched with one potential, a second search with twice the tries found a path more than 0.1 eV lower, or one with no barrier, in 16, where barriers averaged 0.9 eV. Three slower ones hadn't ended, and neither search can find a mechanism that wasn't among its routes.", "On our structures, mostly of non-metals, VASP's single points repeated 133 of r²SCAN+rVV10's barriers to 0.008 eV on average (1% of their mean size), and 159 reaction energies to 0.012 eV (1%). A finer k-mesh moved such values by under 0.01 eV on average (under 1%), and by 0.17 eV at most.", "Energies are electronic ones, extrapolated to no smearing, with no zero-point, thermal or entropy terms and no spin–orbit coupling. They hold for this slab and coverage, and the slab's size wasn't varied for this case."], "reacting_bonds": {"where_the_product's_search_began": "with the molecule's Si brought to an As atom bonded to three In, and its Si to an In atom bonded to three As, across the bond between those", "bonds_to_form": ["Si61–As55", "Si63–In49"], "bonds_to_break": ["Si61–Si63"], "bonds_free_to_break_or_stay": ["As55–In49"]}, "outcome": "No path for this step was found, so the barrier is unknown. One search ended thus: “It reacted in another way first.” The product is the lowest that a separate search with the potential found, relaxed by DFT.", "values": [{"quantity": "barrier", "definition": "No path was found.", "eV": null}, {"quantity": "adsorption energy", "definition": "The energy of the adsorbed complex less that of the reactants apart. It's negative where the gas binds. In that state As55–Si61 formed already, though none of the step's bonds has parted. Only places near the reacting sites were searched.", "eV": {"r²SCAN+rVV10": -0.83, "HSE06-D3(BJ)": -1.26, "rev-vdW-DF2": -0.69, "RPBE": 0.82, "ωB97M-V": -1.0}, "agreement": "The slab's 4 methods with dispersion agree on the sign, and span 0.57 eV, or 69% of r²SCAN+rVV10's value. RPBE, without dispersion, has the opposite sign to r²SCAN+rVV10.", "zero_point_term_to_add_eV": {"r²SCAN+rVV10": 0.0}}, {"quantity": "reaction energy", "definition": "The energy of the surface after the step less that of the reactants apart. It's negative where the step releases energy.", "eV": {"r²SCAN+rVV10": -1.38, "HSE06-D3(BJ)": -1.83, "rev-vdW-DF2": -1.2, "RPBE": 0.18, "ωB97M-V": -1.64}, "agreement": "The slab's 4 methods with dispersion agree on the sign, and span 0.63 eV, or 46% of r²SCAN+rVV10's value. RPBE, without dispersion, has the opposite sign to r²SCAN+rVV10.", "zero_point_term_to_add_eV": {"r²SCAN+rVV10": 0.0}}], "states": {"about": "All of these are r²SCAN+rVV10's, unless a key names another method. An atom's number is its place in the cell, and a bonded neighbour is any atom within about 1.3 times the sum of the covalent radii, which at a saddle can be a mere contact. Energies count from the surface before the step, with any arriving gas far away. A slab's gap and edges are those of the whole thin slab at its k-points, surface states and underside included, so they aren't the material's own. Those points omit Γ, so they can overstate even the slab's gap, and serve only to compare states. Where a molecule has no bound empty level, its LUMO is a state of its box. The dipole is the whole cell's, and is positive where its positive end is on top.", "in_order": [{"state": "the surface before the step", "is": "a minimum", "lengths_Å": {"As55–In49": 2.61}, "bonded_neighbours_Å": {"In49": "As43 2.60, As55 2.61, As59 2.61", "As55": "In51 2.61, In49 2.61, In40 2.66"}, "bader_charges_e": {"In49": 0.74, "As55": -0.68}, "gap_eV": {"r²SCAN+rVV10": 1.69, "HSE06-D3(BJ)": 2.0}, "band_edges_from_the_vacuum_eV": {"r²SCAN+rVV10": {"highest_filled": -5.4, "lowest_empty": -3.71}, "HSE06-D3(BJ)": {"highest_filled": -5.54, "lowest_empty": -3.54}}, "dipole_e_Å": 0.0}, {"state": "the arriving gas", "is": "a molecule of Si₂Cl₆", "lengths_Å": {"Si61–Si63": 2.33}, "bonded_neighbours_Å": {"Si61": "Cl67 2.03, Cl66 2.03, Cl68 2.03, Si63 2.33", "Si63": "Cl62 2.03, Cl65 2.03, Cl64 2.03, Si61 2.33"}, "bader_charges_e": {"Si61": 2.27, "Si63": 2.27}, "homo_lumo_gap_eV": {"r²SCAN+rVV10": 6.07, "HSE06-D3(BJ)": 6.81}}, {"state": "the adsorbed complex", "is": "a minimum off the path, the lowest that was found with the gas whole, which may lie at another site", "energy_eV": -0.83, "lengths_Å": {"Si61–Si63": 2.44, "Si61–As55": 2.36, "Cl64–In51": 2.8}, "bonded_neighbours_Å": {"In51": "As57 2.59, As45 2.59, As55 2.66, Cl64 2.80", "As55": "Si61 2.36, In40 2.64, In49 2.66, In51 2.66", "Si61": "Cl68 2.08, Cl67 2.09, Cl66 2.27, As55 2.36, Si63 2.44", "Si63": "Cl65 2.04, Cl62 2.15, Cl64 2.15, Si61 2.44", "Cl64": "Si63 2.15, In51 2.80"}, "bader_charges_e": {"In51": 0.87, "As55": -0.94, "Si61": 2.4, "Si63": 1.72, "Cl64": -0.74, "sum over the atoms from the gas": -0.41}, "gap_eV": {"r²SCAN+rVV10": 1.75, "HSE06-D3(BJ)": 2.07}, "dipole_e_Å": -0.31, "other_bonds_since_the_reactants": "In49–Cl62 and In51–Cl64 formed"}, {"state": "the surface after the step", "is": "a minimum", "energy_eV": -1.38, "lengths_Å": {"Si61–As55": 2.31, "Si63–In49": 2.62, "Si61–Si63": 5.1, "As55–In49": 2.77}, "bonded_neighbours_Å": {"In49": "Si63 2.62, As59 2.62, As43 2.63, As55 2.77", "As55": "Si61 2.31, In51 2.68, In40 2.71, In49 2.77", "Si61": "Cl68 2.03, Cl67 2.06, Cl66 2.07, As55 2.31", "Si63": "Cl62 2.05, Cl64 2.06, Cl65 2.13, In49 2.62"}, "bader_charges_e": {"In49": 0.74, "As55": -0.89, "Si61": 2.48, "Si63": 1.96, "sum over the atoms from the gas": -0.19}, "gap_eV": {"r²SCAN+rVV10": 1.72, "HSE06-D3(BJ)": 2.04}, "band_edges_from_the_vacuum_eV": {"r²SCAN+rVV10": {"highest_filled": -5.68, "lowest_empty": -3.96}, "HSE06-D3(BJ)": {"highest_filled": -5.88, "lowest_empty": -3.84}}, "dipole_e_Å": -0.25}]}, "structures": {"about": "Positions in Å of the reacting groups and the atoms that hold them, with the vacuum along +z. The slab is periodic in its plane, so two bonded atoms may be printed a cell apart. The minima and saddles are r²SCAN+rVV10's.", "the surface before the step": "In40 6.45 3.00 12.80; As43 4.30 -1.55 12.71; In49 4.30 0.43 14.40; In51 8.60 0.43 14.40; As55 6.45 1.72 15.12; As59 2.15 1.72 15.12", "the surface after the step": "In40 6.44 3.08 12.63; As43 4.27 -1.51 12.76; In49 3.96 0.06 14.85; In51 8.85 0.32 14.42; As55 6.40 1.37 14.74; As59 2.13 1.92 15.07; Si61 6.56 2.79 16.55; Cl62 3.96 -2.73 17.94; Si63 3.20 -1.01 17.11; Cl64 3.28 0.43 18.59; Cl65 1.12 -1.37 16.89; Cl66 8.19 4.07 16.51; Cl67 4.89 3.99 16.71; Cl68 6.74 1.74 18.29"}, "run_times": ["search for the step's paths with the learned potential PET-MAD and D3(BJ), 2 runs (68 atoms): 6,070 to 11,517 s each on 16 vCPUs (AMD EPYC).", "first guesses at the step's saddles with the learned potential PET-MAD and D3(BJ), 2 runs (68 atoms): 185 to 216 s each on 16 vCPUs (AMD EPYC).", "searches for saddles and their ends with a learned potential, and not DFT, 6 runs (68 atoms): 8 to 317 s each on one shared H100.", "turning groups about their bonds, with no energies, 2 runs: 2 s each on 4 vCPUs (AMD EPYC, Intel Xeon).", "relaxations with a learned potential, and not DFT, 3 runs (68 atoms): 16 to 29 s each on one shared H100.", "checks of the proposed structures with the learned potential PET-MAD and D3(BJ), 3 runs (68 atoms): 40 to 67 s each on 8 vCPUs (AMD EPYC, Intel Xeon).", "r²SCAN+rVV10 relaxation in our DFT code, with the learned potential PET-MAD choosing the steps, 10 runs (60 to 68 atoms): 49 to 278 s each on 16 vCPUs (AMD EPYC, Intel Xeon).", "r²SCAN+rVV10 single point in our DFT code, with a search for lower electronic states, 10 runs (60 to 68 atoms): 115 to 523 s each on 16 vCPUs (AMD EPYC, AMD EPYC 9755, Intel Xeon, Intel Xeon 6975P-C).", "r²SCAN+rVV10 relaxation of a molecule in our DFT code, with the learned potential PET-MAD choosing the steps (8 atoms): 21 s on 8 vCPUs (AMD EPYC).", "r²SCAN+rVV10 single point of a molecule in our DFT code, with a search for lower electronic states (8 atoms): 29 s on 8 vCPUs (AMD EPYC).", "r²SCAN+rVV10 search for saddles and their ends in our DFT code, with the learned potential PET-MAD choosing the steps, 2 runs (68 atoms): 3,145 to 7,063 s each on 16 vCPUs (AMD EPYC, Intel Xeon).", "search for the lowest product with the learned potential PET-MAD and D3(BJ) (68 atoms): 225 s on 16 vCPUs (AMD EPYC).", "rev-vdW-DF2 single point of a molecule in our DFT code, with a search for lower electronic states (8 atoms): 17 s on 8 vCPUs (AMD EPYC).", "RPBE single point of a molecule in our DFT code, with a search for lower electronic states (8 atoms): 11 s on 8 vCPUs (AMD EPYC).", "HSE06-D3(BJ) single point of a molecule in our DFT code, with a search for lower electronic states (8 atoms): 14 s on one H200.", "ωB97M-V single point of a molecule in our DFT code, with a search for lower electronic states (8 atoms): 13 s on one H200.", "rev-vdW-DF2 single point in our DFT code, with a search for lower electronic states, 4 runs (60 to 68 atoms): 74 to 189 s each on 16 vCPUs (AMD EPYC, AMD EPYC 9755, Intel Xeon).", "RPBE single point in our DFT code, with a search for lower electronic states, 4 runs (60 to 68 atoms): 66 to 230 s each on 16 vCPUs (AMD EPYC, Intel Xeon, Intel Xeon 6975P-C).", "HSE06-D3(BJ) single point in our DFT code, with a search for lower electronic states (60 atoms): 32 s on one H200.", "ωB97M-V single point in our DFT code, with a search for lower electronic states (60 atoms): 4,059 s on 16 vCPUs (Intel Xeon).", "HSE06-D3(BJ) single point in our DFT code, with a search for lower electronic states, 3 runs (68 atoms): 25 to 26 s each on one H100.", "ωB97M-V single point in our DFT code, with a search for lower electronic states, 3 runs (68 atoms): 78 to 81 s each on one H100.", "r²SCAN+rVV10 force constants by finite differences in our DFT code, 4 runs (60 to 68 atoms): 729 to 2,208 s each on 16 vCPUs (AMD EPYC, Intel Xeon 6975P-C).", "r²SCAN+rVV10 force constants by finite differences in our DFT code (8 atoms): 207 s on 8 vCPUs (AMD EPYC)."]}